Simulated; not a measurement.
{"property": "capture of carriers at a defect's level", "host": "monoclinic HfO₂", "formula": "HfO2", "space_group": "P2_1/c", "defect": "In on a site of Hf next to Lu on a site of Hf", "symbol": "In_Hf–Lu_Hf", "level": "(0/-1)", "series": ["Capture at the levels of In_Hf–Lu_Hf in monoclinic HfO₂", "Capture at the (0/-1) level of In_Hf in monoclinic HfO₂, alone and with a neighbouring defect", "Capture at the (0/-1) level of Lu_Hf in monoclinic HfO₂, alone and with a neighbouring defect"], "method": "Every value is calculated by DFT, and not measured, in our plane-wave PAW DFT code. Each is under its method's name: the screened hybrid HSE06; DD-r²SCAN, which is r²SCAN with a share of 1/ε∞ = 0.22 of unscreened exact exchange; the middle-range hybrid HISS; or plain r²SCAN, whose gap is too narrow. The cell has 144 sites, on r²SCAN's lattice, with one mean-value k-point and smooth cutoffs centred on 510 eV (HSE06 and HISS) and 540 eV (DD-r²SCAN and r²SCAN). Each charge's start came from a search of many sites, shapes and spins in r²SCAN and HSE06, on an earlier build. HSE06 relaxed those starts. To find two states that a downhill path joins, one charge's structure is then given the other charge and relaxed. Each method relaxed both states at those spins, and followed each along the line through the minima, with closed shells kept unpolarised. Lower electronic states were searched for at both minima's structures, and not at the other points. The points take a looser SCF tolerance than the default, which moved a test's energy by under 0.2 meV. Where the carrier leaves its orbital on the defect, the difference of the two curves is extended as a straight line. Levels have Kumagai and Oba's correction (Phys. Rev. B 89, 195205), and count from that method's own band edges. The ions beyond the cell are added, as a second vibration that a point charge displaces, to the relaxation energies, Huang–Rhys factors, light, barriers and cross-sections. Cross-sections follow Alkauskas, Yan and Van de Walle (Phys. Rev. B 90, 075202), on each method's anharmonic curves. All take HSE06's electron–phonon coupling with the bands within 26 meV of the edge, uncorrected for the cell's charge, and a point charge's Sommerfeld factor at HSE06's harmonic mean mass. That analysis is by our own code. There is no spin–orbit coupling, dispersion term, vibrational entropy or narrowing of the gap by vibrations.", "lab_check": {"result": "This kind missed most of the marks that were set before it was compared with measurements. Only its levels passed. The figures are HSE06's, mostly for Si, Ge and GaN, and no gate oxide or silicon nitride was checked.", "levels": "Passed in HSE06 and DD-r²SCAN, and missed in the other two. 55 of 57 were found, and missed by 0.13 eV on average (10% of the gap), and by up to 0.67. DD-r²SCAN's missed by 0.13, HISS's by 0.18 and r²SCAN's by 0.28. Differences within a host missed by 0.14 eV, which is 90% of their mean size, though those over 0.2 eV had the right sign in 93% of pairs. The only three in oxides (Ga₂O₃ and ZnO) were all about 0.4 eV too shallow (34 to 71% of their depth). HSE06's gaps of GaN and AlN are 8% too narrow, and the other hybrids' 5 to 16% too wide. Oxides' gaps may be further off.", "relaxation_energies": "Missed. 20 were too large by 0.17 eV on average (53% of the measured mean), as an offset and not a factor, and the other hybrids' were larger still. In GaN about 0.07 eV of that comes from how the measured ones are defined. Changes within a host were good to 28%, and those over 0.1 eV had the right sign in 96% of pairs. Ten phonon energies were 37% too low, largely as they leave out the ions beyond the cell.", "light": "Missed. All 16 energies were too low, by 0.45 eV on average (17%; DD-r²SCAN's missed by 12% and HISS's by 11%) and by up to 1.3 in ZnO, though changes over 0.2 eV within a host all had the right sign. Ten widths in GaN were within 11% on average, but their order was unreliable.", "cross_sections": "Missed badly. 30 of 44 got a value. The 16 that release under three times their relaxation energy were off by a median factor of 10, and by up to 10⁵. The other 14 were off by a median factor of about 6,000, and by up to 10¹⁰ or more, nearly all too low, as were all 7 at attractive centres.", "barriers": "Missed. The cross-sections' own had a value for only 11, which missed by 0.02 eV on average, or as much as their size. Of the 16 classical barriers on the curves, 8 were under 0.1 eV, and the rest were 0.12 to 2.3 eV. So a high barrier or a small cross-section here doesn't show that the real capture is slow."}, "known_error": "A random sample, of 69 levels of 25 defects, was repeated in HSE06 in a cell about twice as large, at one k-point. In gaps over 2 eV the levels moved by 0.3% of the gap on average, the relaxation energies by 1.5% of their mean and the barriers by 5% of theirs. In narrower gaps those were 1.3%, 7% and 27%, the last mostly in a few cases. Cross-sections typically moved under twofold, but at worst by over 10⁵ (in Ge). By the later, fuller set of those repeats, about one in nine distances between the minima, and one in seven Huang–Rhys factors, moved by 10% or more. Searching 26 crossings in all coordinates changed their barriers by about 20% of their mean, and lowered 5 by over 0.1 eV. In a small cell, VASP's HSE06 repeated 172 sums of the two relaxation energies to 0.3% of their mean in the wider gaps, and to 0.5% in the narrower. In one more it ended in another electronic state, and was 55% higher. A barrier that rests on an extended curve is rough. Searching 61 defects again, with three times the random moves, found a lower state at 7 of their 183 stable charges (4%).", "definitions": "Q is the mass-weighted distance along the straight line from the higher charge's minimum (x = 0) to the lower's (x = 1). A charge's relaxation energy is its energy at the other's structure above its own minimum. Its phonon energy is from the cell's curvature along Q about that minimum, and its Huang–Rhys factor counts the phonons in its relaxation. A barrier on the curves is the least classical energy at which the two states meet, with the carrier at its band's edge. Tunnelling or a crossing off the line can make a real activation energy far lower, and a repulsive centre's field adds to it. Marcus's is (released − λ)²/4λ, for the mean relaxation energy λ, where the two are within twofold. A capture is inverted if it releases more than the final charge's relaxation energy. Light's energies are vertical ones, between the level and that band's edge. They're given where they lie in the gap and both charges keep the carrier on the defect, and don't show that it glows. A width is at half height, for a Gaussian. It takes one vibration along the line for all those in the cell, and so is narrower than they would give wherever soft and stiff ones both take part. A cross-section is for direct capture by many phonons alone, into one final structure, and is the coefficient over √(3kT/m), with the density-of-states mass. It leaves out capture through excited or hydrogen-like states, other vibrations, Auger capture and light, so a real one can be far larger. The carrier is taken to be in its band, though many oxides trap holes by themselves. A host's atom between the sites, with an empty site beside it, has sometimes just swung aside by about 1 Å, with its bonds whole. A small v is a vacancy.", "notes_with_values_in_HSE06_unless_they_name_another_method": ["In this host HSE06 traps a hole with no defect, about 0.11 eV from its band's edge. So a defect binds one only by as much as its level is deeper than that.", "Some of these results are doubtful; see the notes after them."], "band_gap_eV": {"HSE06": 5.72, "DD-r²SCAN": 6.58, "HISS": 6.58, "r²SCAN": 4.59}, "level_above_valence_band_eV": {"HSE06": 1.69, "DD-r²SCAN": 1.85, "HISS": 2.17, "r²SCAN": 0.59}, "distance_between_the_minima_u½Å": {"HSE06": 6.33, "DD-r²SCAN": 6.36, "HISS": 6.33, "r²SCAN": 6.31}, "longest_move_of_an_atom_Å": {"HSE06": 0.98, "DD-r²SCAN": 1.0, "HISS": 0.99, "r²SCAN": 1.02}, "part_of_each_relaxation_energy_from_ions_beyond_the_cell_eV": 0.28, "states": [{"charge": 0, "net_spin_μB": 0, "structure_in_HSE06": "One O lies between the sites, with 1 O at 1.45 Å, 1 Lu at 2.19 Å and 2 Hf at 2.21 to 2.86 Å. One In lies on a 7-fold site of Hf, with 6 O at 2.08 to 2.30 Å. One Lu lies on a 7-fold site of Hf, with 7 O at 2.14 to 2.31 Å. A 3-fold site of O is empty, 1.05 Å from the O, 2.27 Å from the In and 2.19 Å from the Lu.", "relaxation_is_a_rough_one_from_an_extended_curve_in": "HSE06, DD-r²SCAN, HISS and r²SCAN", "relaxation_energy_eV": {"HSE06": 2.81, "DD-r²SCAN": 2.77, "HISS": 3.55, "r²SCAN": 2.79}, "phonon_energy_meV": {"HSE06": 77, "DD-r²SCAN": 76, "HISS": 84, "r²SCAN": 67}, "Huang_Rhys_factor": {"HSE06": 36.0, "DD-r²SCAN": 36.0, "HISS": 42.0, "r²SCAN": 41.0}}, {"charge": -1, "net_spin_μB": 1, "structure_in_HSE06": "One In lies on a 7-fold site of Hf, with 7 O at 2.10 to 2.37 Å. One Lu lies on a 7-fold site of Hf, with 7 O at 2.15 to 2.30 Å. Those two atoms are 3.57 Å apart.", "relaxation_energy_eV": {"HSE06": 4.08, "DD-r²SCAN": 4.39, "HISS": 4.57, "r²SCAN": 3.96}, "phonon_energy_meV": {"HSE06": 28, "DD-r²SCAN": 30, "HISS": 30, "r²SCAN": 28}, "Huang_Rhys_factor": {"HSE06": 140.0, "DD-r²SCAN": 140.0, "HISS": 150.0, "r²SCAN": 130.0}}], "electron_capture": {"reaction": "In_Hf–Lu_Hf(0) + e⁻ → In_Hf–Lu_Hf(-1)", "centre": "neutral", "energy_released_eV": {"HSE06": 4.03, "DD-r²SCAN": 4.73, "HISS": 4.4, "r²SCAN": 4.0}, "barrier_rests_on_an_extended_curve_in": "HSE06, DD-r²SCAN and HISS", "barrier_on_the_curves_eV": {"HSE06": 0.0, "DD-r²SCAN": 0.01, "HISS": 0.01, "r²SCAN": 0.0}, "Marcus's_barrier_eV": {"HSE06": 0.02, "DD-r²SCAN": 0.09, "HISS": 0.01, "r²SCAN": 0.03}, "emitted_light_eV": {"DD-r²SCAN": 0.34}, "no_cross_section": "No usable electron–phonon coupling was obtained."}, "hole_capture": {"reaction": "In_Hf–Lu_Hf(-1) + h⁺ → In_Hf–Lu_Hf(0)", "centre": "attractive", "energy_released_eV": {"HSE06": 1.69, "DD-r²SCAN": 1.85, "HISS": 2.17, "r²SCAN": 0.59}, "barrier_rests_on_an_extended_curve_in": "r²SCAN", "Marcus's_barrier_eV": {"HSE06": 0.22, "DD-r²SCAN": 0.21, "HISS": 0.22, "r²SCAN": 0.58}, "absorbed_light_that_frees_the_carrier_eV": {"DD-r²SCAN": 6.24, "r²SCAN": 4.55}, "doubts_on_the_cross_section": "The coupling was taken at a minimum beyond the stretch over which the curves follow one orbital, so it may be another orbital's. An attractive centre often captures much faster through its hydrogen-like states.", "direct_multiphonon_cross_section_at_300_K_cm²": {"HSE06": 1.8e-19, "DD-r²SCAN": 1.8e-19, "HISS": 7.8e-21, "r²SCAN": 3.1e-22}, "its_range_among_the_hybrids_in_decades": 1.4, "in_HSE06": {"coupling_eV_per_u½Å": 0.033, "coupling_taken_at": "In_Hf–Lu_Hf(0)", "Sommerfeld_factor_at_300_K": 15.0, "coefficient_at_300_K_cm³_per_s": 1.2e-12, "cross_section_cm²": {"150 K": 1.5e-24, "450 K": 1.3e-17}, "its_activation_energy_near_300_K_eV": 0.33}}, "agreement_between_methods": {"the_level_lies": {"in the gap's lower half": "HSE06, DD-r²SCAN, HISS and r²SCAN"}, "the_lower_barrier_on_the_curves_is": {"the electron's": "HSE06, DD-r²SCAN, HISS and r²SCAN"}, "the_electron's_capture_is": {"not inverted": "HSE06 and HISS", "inverted": "DD-r²SCAN and r²SCAN"}, "the_hole's_capture_is": {"not inverted": "HSE06, DD-r²SCAN, HISS and r²SCAN"}, "range_of_λ_among_the_hybrids_as_percent_of_its_mean": 17}, "atoms_in_HSE06": {"orbital_that_takes_the_carrier": "By Löwdin's projections at x = 0.44 and one k-point, which can make like atoms differ, it has 44% on O1 (mostly p) and 34% on O2 (mostly p), and 3% on the half of the atoms that is furthest from the defect.", "bonds_and_near_distances_that_change_most_Å_from_0_to_-1": ["O1–O2 1.450 → 2.784", "O1–In1 3.183 → 2.275", "Hf2–O1 2.864 → 3.736", "Hf2–O2 2.202 → 2.011", "Hf3–O2 2.207 → 2.031", "Hf3–O14 2.079 → 2.195"], "columns": "atom | place at x = 0, in Å from the defect's middle | move to x = 1, in Å | moments at x = 0 and 1, in μB | Bader charges likewise", "nearest_atoms": ["In1 | -0.25 -0.93 -1.93 | 0.05 0.00 0.07 | 0.00 0.01 | 2.01 2.05", "Lu1 | -0.74 1.46 0.74 | 0.01 -0.07 0.06 | 0.00 0.01 | 2.22 2.23", "O1 | 0.47 -0.33 1.11 | 0.16 0.08 -0.97 | 0.00 0.78 | -0.74 -0.83", "O2 | 0.38 0.31 2.41 | -0.27 0.31 0.33 | 0.00 0.02 | -0.77 -1.35", "O3 | 1.52 -1.86 -1.38 | 0.08 -0.11 -0.12 | 0.00 0.00 | -1.34 -1.34", "O4 | -0.93 -2.37 -3.30 | 0.02 0.01 0.01 | 0.00 0.00 | -1.38 -1.38", "O5 | 0.92 0.72 -2.48 | 0.02 -0.01 -0.03 | 0.00 0.03 | -1.35 -1.33", "O6 | -1.38 2.89 -0.72 | 0.02 -0.02 0.03 | 0.00 0.00 | -1.41 -1.41", "O7 | 1.18 2.40 1.08 | -0.01 -0.03 -0.02 | 0.00 0.02 | -1.38 -1.36", "Hf1 | 2.33 -1.33 0.45 | 0.07 -0.03 -0.10 | 0.00 0.01 | 2.76 2.75", "O8 | -1.73 0.24 -0.85 | -0.10 0.01 0.00 | 0.00 0.00 | -1.40 -1.40", "O9 | -1.79 2.91 2.00 | -0.01 0.02 0.01 | 0.00 0.00 | -1.41 -1.41", "O10 | -2.23 0.17 1.86 | -0.07 -0.01 -0.02 | 0.00 0.00 | -1.42 -1.42", "O11 | -1.32 -2.45 -0.61 | -0.01 0.01 0.00 | 0.00 0.00 | -1.39 -1.39", "O12 | 1.12 -2.88 1.05 | -0.08 0.18 0.03 | 0.00 0.07 | -1.35 -1.33", "Hf2 | -1.15 -0.93 3.40 | 0.05 0.09 0.01 | 0.00 0.00 | 2.78 2.76", "Hf3 | 1.94 1.79 2.93 | -0.14 -0.06 0.02 | 0.00 0.00 | 2.75 2.76", "O13 | -0.27 -0.07 5.12 | -0.09 -0.14 0.20 | 0.00 0.00 | -1.37 -1.36", "O14 | 3.45 2.87 2.00 | -0.03 -0.01 -0.01 | 0.00 0.00 | -1.39 -1.41"]}, "curves_in_HSE06": {"columns": "x | Q in u½Å | the cell's energy in eV above its own minimum, of In_Hf–Lu_Hf(0) | of In_Hf–Lu_Hf(-1). Brackets mark a point that the curve leaves out, as one charge's electrons are changing their state there or before it, and a dash one that wasn't obtained.", "points": ["-0.25 | -1.58 | 2.657 | –", "-0.20 | -1.24 | 1.448 | –", "-0.14 | -0.88 | 0.632 | –", "-0.09 | -0.59 | 0.251 | (4.450)", "0.00 | 0.00 | 0.000 | (3.795)", "0.11 | 0.70 | 0.229 | 2.580", "0.22 | 1.41 | 0.720 | 1.563", "0.33 | 2.11 | 1.273 | 0.918", "0.44 | 2.81 | 1.764 | 0.540", "0.56 | 3.52 | 2.106 | 0.326", "0.67 | 4.22 | 2.251 | 0.209", "0.78 | 4.93 | (2.286) | 0.140", "0.89 | 5.63 | (2.286) | 0.052", "1.00 | 6.33 | (2.304) | 0.000", "1.19 | 7.55 | (2.508) | 0.184", "1.34 | 8.50 | (2.929) | 0.624", "1.50 | 9.49 | (3.723) | 1.438", "1.65 | 10.43 | (4.913) | 2.649"]}, "host_crystal": {"primitive_cell_Å": ["5.1136 0.0000 -0.0068", "0.0000 5.1816 0.0000", "-0.8647 0.0000 5.2237"], "supercell_matrix": [[-1, 2, -1], [1, 2, 1], [2, -1, -1]], "nearest_image_Å": 12.4, "means_over_directions_in_r²SCAN": {"optical_permittivity": 4.55, "static_permittivity": 17.6, "mean_longitudinal_optical_phonon_meV": 83}, "masses_of_one_band_and_valley_in_HSE06": {"electron": {"density_of_states": 1.6, "harmonic_mean": 1.3}, "hole": {"density_of_states": 3.1, "harmonic_mean": 2.7}}}, "notes_on_the_results": {"notes_with_values_in_HSE06_unless_they_name_another_method": ["In_Hf–Lu_Hf(-1) is never the lowest charge (a negative U), by at least 0.41 eV: 0 and -2 are equal at 1.28 eV from the valence band's edge.", "In HSE06, DD-r²SCAN and HISS the carrier changes its orbital on the defect between the minima. The curves keep to one orbital, so barriers beyond that change are less sure.", "In HSE06, DD-r²SCAN, HISS and r²SCAN an atom moves by over 0.6 Å, so one straight vibration describes the change only roughly."]}, "run_times": ["HSE06 relaxation and search for lower electronic states in our DFT code, 3 runs (144 atoms): 31 to 74 s each on one H100.", "HSE06 in our DFT code: both charges' relaxations, the points of both curves, and the searches for lower electronic states (144 atoms): 361 s on one H100.", "HSE06 relaxation of the perfect supercell, and band edges in the primitive cell, in our DFT code (144 atoms): 19 s on one H200.", "HSE06 electron–phonon couplings with the band edges in our DFT code (144 atoms): 76 s on one H100.", "DD-r²SCAN in our DFT code: both charges' relaxations, the points of both curves, and the searches for lower electronic states (144 atoms): 457 s on one H100.", "DD-r²SCAN relaxation of the perfect supercell, and band edges in the primitive cell, in our DFT code (144 atoms): 17 s on one H200.", "HISS in our DFT code: both charges' relaxations, the points of both curves, and the searches for lower electronic states (144 atoms): 472 s on one H100.", "HISS relaxation of the perfect supercell, and band edges in the primitive cell, in our DFT code (144 atoms): 49 s on one H200.", "r²SCAN in our DFT code: both charges' relaxations, the points of both curves, and the searches for lower electronic states (144 atoms): 1,889 s on 32 vCPUs (AMD EPYC 9755).", "r²SCAN relaxation of the perfect supercell, and band edges in the primitive cell, in our DFT code (144 atoms): 20 s on 32 vCPUs (AMD EPYC)."]}